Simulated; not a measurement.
{"formula": "Li2Ag2MgCl6", "space_group": "C2/m", "property": "Bader charges", "method": {"name": "r²SCAN, with Bader's analysis of the density", "program": "our DFT code", "known_error": "In our tests on over 100 crystals, our DFT code's and VASP's mean charges of an element differed by 0.01 e in the median, and by about 0.3 e at most, in perchlorates, where our DFT code's match a calculation with all the electrons."}, "notes": ["A Bader charge is not an oxidation state: in a salt it's usually smaller, and in an alloy it also counts how the atoms share the space.", "Our own script averages the atoms' charges, and gives any maximum of the density on a bond between two like atoms of a non-metal or metalloid to those atoms.", "The remaining notes are on the crystal's structure and ground state.", "r²SCAN puts Cu's and Ag's filled d levels too high, so such a compound's gap is typically 1 to 2 eV too narrow, and can close."], "values": {"mean_charges_e": {"Li": 0.91, "Ag": 0.64, "Mg": 1.74, "Cl": -0.81}, "mean_basin_volumes_Å3": {"Li": 3.7, "Ag": 19.4, "Mg": 5.5, "Cl": 28.8}}, "structure": {"cell": {"a": 6.43, "b": 11.056, "c": 6.694, "beta": 108.09}, "sites": [["Li", "4g", 0, 0.3318, 0], ["Ag", "4h", 0, 0.1672, 0.5], ["Mg", "2a", 0, 0, 0], ["Cl", "4i", 0.2531, 0, 0.7839], ["Cl", "8j", 0.2304, 0.1648, 0.2232]], "relaxed_in": "r²SCAN", "starting_structure": "a calculated one from the Alexandria database"}, "ground_state": {"method": "r²SCAN", "program": "our DFT code", "energy_above_hull_meV_per_atom": 21, "magnetic_order": "none"}, "run_times": {"this_property": ["Our DFT code, r²SCAN single point with Bader charges (11 atoms, 192 k-points): 29 s on 4 vCPUs (Intel Xeon)."]}}